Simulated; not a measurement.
{"formula": "Ca2Ag2US6", "space_group": "C2/m", "property": "orbital make-up of the electronic states", "method": {"name": "r²SCAN+rVV10, with Löwdin's projections of the states", "program": "our DFT code", "known_error": "In our tests on 61 crystals, our DFT code and VASP agreed within 0.05 eV on a centre and 1 point on a share nine times in ten, but another choice of orbitals often changes a share by 10 to 60% of itself, and typically moves a centre by 0.1 eV, or by 0.3 for an early metal's d and 0.7 for a metal's p."}, "notes": ["Our DFT code projects the states on free atoms' orbitals, made orthogonal by Löwdin's method, and our own script averages over energy, so counts and shares are approximate.", "A shell's centre is the mean energy of the middle 80% of its filled states, over all its element's atoms, and its marks are the means around their 10% and 90% points. Its count includes its share of the bonds, so a formally empty shell has one too.", "Energies are from the valence-band top, and states are counted down to −12 eV, or −17 for U 6d and S 3p. A shell may have gaps between its marks, so its centre is a mean and needn't be a level. Weight in a distant band can pull a mark far out, and the centre too.", "In reality the 5f states of U are much changed by spin–orbit coupling and by correlation, which are left out, so their figures are only a rough guide.", "The shares of the highest filled and the lowest empty state are means over any states that are degenerate with them. Those within 0.3 eV can differ, since a flatter band nearby can outweigh that state.", "The rest of the states lies in shells that aren't named, such as most elements' outer s, or in no orbital, as between the atoms. Most metals' empty p shells aren't projected on, so their neighbours' counts and shares take in part of that weight.", "The empty d shell of Ca is projected on for the shares, and not for the counts.", "The d shells of Ca and U are wide enough to take in part of the neighbours' states, so their weight in the filled states can be too high.", "The remaining notes are on the crystal's structure and ground state.", "r²SCAN+rVV10 puts Cu's and Ag's filled d levels too high, so such a compound's gap is typically 0.6 to 1.1 eV too narrow, and can close.", "With spin–orbit coupling a gap in r²SCAN+rVV10 is usually too narrow, so it needn't be nearer the real one than the gap without."], "structure": {"cell": {"a": 7.019, "b": 12.079, "c": 6.309, "beta": 103.18}, "sites": [["Ag", "4g", 0, 0.1276, 0], ["Ca", "4h", 0, 0.3321, 0.5], ["U", "2c", 0, 0, 0.5], ["S", "4i", 0.262, 0, 0.2759], ["S", "8j", 0.2043, 0.1547, 0.732]], "relaxed_in": "r²SCAN+rVV10", "starting_structure": "a calculated one from the Alexandria database"}, "values": {"filled_shells": {"Ag 4d": {"electrons_per_atom": 9.8, "centre_eV": -3.52, "lower_mark_eV": -4.6, "upper_mark_eV": -1.5}, "U 6d": {"electrons_per_atom": 2.9, "centre_eV": null, "lower_mark_eV": null, "upper_mark_eV": -2.3}, "U 5f": {"electrons_per_atom": 2.8, "centre_eV": -1.57, "lower_mark_eV": -3.1, "upper_mark_eV": -0.8}, "S 3p": {"electrons_per_atom": 4.8, "centre_eV": -2.47, "lower_mark_eV": -4.4, "upper_mark_eV": -0.9}}, "shares_within_0.3_eV_of_the_valence_band_top_percent": {"S 3p": 64, "Ag 4d": 21, "U 5f": 5, "Ca 3d": 4, "U 6d": 1, "the rest": 6}, "shares_within_0.3_eV_of_the_conduction_band_bottom_percent": {"U 5f": 97, "S 3p": 1, "Ag 4d": 1, "the rest": 1}, "shares_of_the_highest_filled_state_percent": {"S 3p": 73, "Ag 4d": 20, "U 6d": 1, "Ca 3d": 1, "the rest": 5}, "shares_of_the_lowest_empty_state_percent": {"U 5f": 97, "Ca 3d": 1, "Ag 4d": 1, "the rest": 1}}, "ground_state": {"method": "r²SCAN+rVV10", "program": "our DFT code", "energy_above_hull_meV_per_atom": 63, "magnetic_order": "none"}, "notes_on_the_results": {"notes": ["Part of U 6d lies far down, among the s bands, which pull its lower mark down to −12.5 eV, and can pull its centre too, which comes out at −5.16 eV, so neither is given as a value."]}, "run_times": {"this_property": ["Our DFT code, r²SCAN+rVV10 single point with density of states, 2 runs (11 atoms, 5×5×5 k-mesh, 900-point k-mesh for the density of states): 54 to 70 s each on 16 vCPUs (Intel Xeon).", "Of these, the runs added for the analysis of the shells (methods run: r²SCAN+rVV10) used 14 vCPU-minutes.", "Of these, the runs added for the analysis of the band edges (methods run: r²SCAN+rVV10) used 19 vCPU-minutes.", "A calculation may also rest on runs that weren't added for it."]}}